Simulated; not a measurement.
{"material": "amorphous Ta₅₀Ti₃₅Bi₁₅ oxide", "nominal_atomic_percent": {"Bi": 4.72, "O": 68.5, "Ta": 15.75, "Ti": 11.02}, "how_its_cells_were_made": "The learned potential PET-MAD-S 1.6 cooled 6 melts of about 99 atoms (starting temperature 3800 to 4300 K) at 83 to 96 K/ps, with its pressure corrected to DFT's, to 45% of their starting temperature, and then to 300 K in a few ps. VASP, in r²SCAN+rVV10 without spin, then relaxed each glass's atoms and volume at 0 K. Springs kept the hot anions from pairing. So fast a quench leaves more disorder than a real glass has, and the composition may really crystallise or unmix.", "cell": "Number 6 of 6. One cell's values scatter about the glass's.", "atoms_in_the_cell": {"Bi": 5, "O": 70, "Ta": 17, "Ti": 10}, "structure": {"method": "A learned potential's quench, last relaxed in r²SCAN+rVV10 by our DFT code.", "cubic_cell_side_angstrom": 11.187, "positions_angstrom": {"Bi": [[3.95, 8.88, 4.42], [2.35, 2.92, 6.53], [5.1, 5.68, 7.94], [8.78, 0.84, 6.01], [10.7, 3.05, 8.56]], "O": [[9.68, 7.79, 6.1], [3.52, 1.94, 11.09], [1.08, 2.03, 4.71], [1.87, 2.66, 1.89], [9.85, 8.4, 3.05], [5.31, 7.6, 5.4], [6.97, 2.49, 1.99], [10.78, 1.92, 11.13], [1.45, 4.21, 8.25], [7.67, 2.93, 7.17], [0.28, 10.7, 3.35], [10.65, 10.83, 6.41], [2.15, 10.3, 7.6], [1.15, 4.11, 11.1], [9.02, 2.66, 4.66], [4.49, 4.14, 1.68], [3.41, 4.63, 10.16], [3.43, 5.37, 6.23], [0.23, 8.79, 8.15], [5.06, 8.04, 2.5], [9.3, 5.43, 7.39], [8.2, 1.75, 10.76], [6.39, 8.49, 0.1], [6.56, 1.33, 5.4], [2.35, 6.95, 9.13], [4.89, 2.48, 3.63], [3.03, 0.43, 3.89], [7.79, 9.92, 1.97], [6.16, 0.69, 8.01], [5.18, 5.48, 3.59], [9.81, 0.9, 8.61], [0.43, 6.86, 4.09], [11.05, 6.33, 1.19], [9.43, 4.03, 0.69], [2.49, 8.08, 5.94], [10.78, 1.99, 2.72], [1.92, 0.1, 1.23], [1.5, 8.47, 1.76], [2.49, 5.66, 1.49], [9.69, 5.15, 4.76], [7.09, 4.26, 4.51], [1.14, 4.48, 5.2], [10.19, 10.81, 1.03], [11.17, 4.41, 2.83], [8.79, 11.02, 4.18], [2.88, 6.73, 3.69], [10.88, 8.54, 11.02], [6.61, 6.74, 9.39], [6.84, 5.57, 6.53], [5.52, 10.56, 3.41], [0.2, 10.8, 9.97], [6.56, 9.3, 8.32], [10.3, 3.23, 6.49], [0.88, 6.65, 6.97], [4.1, 11.14, 9.29], [2.47, 9.63, 10.58], [4.91, 10.73, 0.77], [4.2, 1.68, 6.21], [5.06, 3.58, 7.91], [7.0, 4.99, 1.61], [4.03, 8.6, 8.09], [8.38, 6.99, 0.27], [11.0, 6.05, 9.49], [4.75, 10.37, 5.98], [7.8, 7.01, 4.05], [9.07, 7.79, 9.01], [4.85, 6.46, 0.51], [6.79, 4.38, 10.38], [1.06, 1.62, 7.89], [8.38, 10.13, 10.22]], "Ta": [[1.45, 0.9, 2.99], [8.39, 4.22, 6.05], [2.0, 6.17, 5.37], [9.67, 7.05, 4.42], [7.7, 3.34, 0.49], [4.99, 10.25, 7.88], [10.84, 3.33, 4.35], [9.57, 0.39, 10.49], [9.59, 10.21, 2.75], [6.0, 9.52, 1.72], [3.07, 3.6, 0.57], [6.65, 6.2, 0.03], [4.94, 0.84, 4.54], [2.13, 8.32, 7.8], [10.28, 6.98, 7.83], [0.38, 10.91, 7.98], [11.14, 3.27, 1.22]], "Ti": [[4.16, 6.15, 2.16], [1.77, 5.3, 9.62], [6.06, 3.78, 3.0], [7.49, 8.6, 9.7], [1.01, 9.76, 0.37], [1.21, 6.82, 2.31], [5.86, 2.16, 7.11], [6.34, 6.27, 4.83], [3.47, 0.03, 10.99], [10.16, 6.97, 10.96]]}}, "density": {"method": "The volume that VASP's r²SCAN+rVV10 gave after the learned potential's quench.", "known_error": "It was 4% from the measured density (root mean square) in 45 oxide glasses and dense films.", "g_per_cm3": 6.78}, "thermal_conductivity": {"method": "Calculated by the harmonic theory of Allen and Feldman, in r²SCAN+rVV10 without spin, by our plane-wave PAW DFT code. That relaxed the cell's atoms again at its volume, to 0.003 eV/Å, and found its force constants by perturbation theory, at 500 eV and Γ. They were interpolated to 4×4×4 wavevectors, with the long-ranged forces of the Born charges. A mode's diffusivity sums its couplings to the others by the heat flux, and we gave that sum's delta function a Gaussian's standard deviation of 1.1 meV, which is four spacings of the lower half of the modes. The modes have Bose–Einstein statistics, and the structure is frozen at every temperature. Anharmonicity, the long free paths of sound waves, any electrons' heat and a film's interfaces are left out.", "known_error": "It usually reads low, and it failed its check on films. For about 55 bulk oxide glasses at room temperature, it gave a median 0.8 of the measured value, and 0.65 to 1.1 for eight in ten. About a quarter of those were measured as diffusivities, which we multiplied by our own heat capacities. For 19 oxide and nitride films the median was 0.8 too, but that range was 0.5 to 1.6, and it predicted the changes between one laboratory's films no better than assuming none. In–Zn and In–Ga–Zn oxides read 0.45 to 0.75, and no oxide of Hf or Zr could be checked. Other temperatures are nearly unchecked, and the cold values can be much lower still, as Si₃N₄'s was at 100 K.", "at_300_k_w_per_m_k": 0.715, "along_x_y_and_z_at_300_k_w_per_m_k": [0.733, 0.762, 0.649], "by_temperature_w_per_m_k": {"100 K": 0.351, "150 K": 0.488, "200 K": 0.588, "250 K": 0.661, "300 K": 0.715, "400 K": 0.784, "500 K": 0.824, "600 K": 0.849}}, "dielectric_response": {"method": "Perturbation theory in r²SCAN+rVV10 by our DFT code, on a shifted 2×2×2 mesh, with the ions' part from the harmonic modes at Γ. One soft mode can dominate that part in a cell.", "known_error": "These weren't themselves checked against measurements. In 356 oxide cells both constants were a median 2% above those of a method in VASP, whose static constant erred by about 25% against measured oxides. That one was 1.6 to 1.8 times too high for five of nine films with much La or Zr, and only 0.4 to 0.6 of the four highest measured constants, those of Nb₂O₅, SrTa₂O₆, LaLuO₃ and a bismuth borate.", "electronic_dielectric_constant": 4.74, "static_dielectric_constant": 24.9, "mean_born_charges_e": {"Bi": 4.61, "O": -2.62, "Ta": 6.4, "Ti": 5.17}}, "run_times": ["r²SCAN+rVV10 relaxation, perturbation theory with a field and Allen–Feldman sums in our DFT code (102 atoms): 718 s on 16 vCPUs (AMD EPYC)."]}